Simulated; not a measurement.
{"formula": "Zr6RhAs2", "space_group": "P-62m", "property": "optical response and colour of a metal", "method": {"name": "r²SCAN", "program": "dft", "known_error": "In our tests on 21 metals, its reflectance near 633 nm missed the measured one by 4 percentage points in the median, but by 19 to 28 in copper, TiN and AuAl₂, and in an earlier test by 38 in VN."}, "notes": ["The spectrum is that of independent particles, without local fields or spin–orbit coupling. The free electrons' damping isn't calculated, but taken as 0.1 eV. The transitions between bands are smeared by 0.1 eV, and their lifetimes, which would smooth peaks and dips, are left out.", "A reflectance is a flat surface's at normal incidence, and the colour is that of its mirror reflection in daylight. They and ε are means over polarisations. The film is free-standing and has that mean ε, and the sunlight is AM1.5G. The sphere is far smaller than the wavelength, and a value for a range is a mean over photon energy.", "The lowest plasmon is taken as the first energy at which ε₁ rises through zero with an ε₂ under 2, or under 5 if that zero is sharp. The strongest peak of energy loss can lie far higher. Over 8 eV ε₁ often grazes zero, so the plasmon can be many eV wide, and another zero could have counted. Its energy hasn't been tested against measurement."], "values": {"unscreened_plasma_energy_of_free_electrons_eV": 3.37, "least_unscreened_plasma_energy_over_polarisations_eV": 2.43, "polarisation_of_plasmon_and_onset": "along c", "lowest_plasmon_eV": 17.95, "interband_onset_eV": null, "reflectance_percent": {"450 nm": 51, "550 nm": 57, "633 nm": 55, "650 nm": 58}, "permittivity_at_633_nm": {"ε1": -1.1, "ε2": 21}, "interband_ε2": {"0.5 eV": 49, "0.75 eV": 42, "1 eV": 34, "1.25 eV": 34, "1.5 eV": 36, "2 eV": 20, "3 eV": 12, "5 eV": 12}, "plasmonic_quality_−ε1/ε2_at_633_nm": 0.05, "colour_CIELAB": {"L*": 79, "a*": -2, "b*": 4, "C*": 5}, "sunlight_absorbed_by_an_opaque_piece_percent": 42, "daylight_through_a_10_nm_film_percent": 22, "width_of_hyperbolic_range_eV": 0.0, "absorption_of_a_small_sphere_in_water_um2_per_um3": {"400 to 700 nm": 15, "700 to 1350 nm": 3.9}, "mean_interband_ε2_from_800_to_2500_nm": 37}, "structure": {"cell": {"a": 7.588, "c": 3.603}, "sites": [["Zr", "3f", 0.4146, 0, 0], ["Zr", "3g", 0.7446, 0, 0.5], ["Rh", "1a", 0, 0, 0], ["As", "2d", "1/3", "2/3", 0.5]], "relaxed_in": "r²SCAN", "starting_structure": "a calculated one from the Alexandria database"}, "ground_state": {"method": "r²SCAN", "program": "dft", "energy_above_hull_meV_per_atom": 24, "magnetic_order": "none"}, "notes_on_the_results": {"notes": ["The free electrons' plasma energy is 3.37 eV (2.4 across c and 4.7 along c). The plasmon is given for light polarised along c, where the crystal conducts best. That polarisation's ε₁ first rises through zero at 1.09 eV, but with an ε₂ of 36 that is too damped to count as a plasmon. The lowest zero that is sharp, or has little loss, is the plasmon at 17.95 eV.", "For light polarised along c, the ε₂ of the transitions between bands is already over 1 at 0.3 eV, the lowest energy that is looked at, so no onset is given. A clear window, in which it stays under 1 just above the plasmon, is looked for only where the plasmon lies under 5 eV.", "At 633 nm, by axis, ε is 1.1 + 21i across c and −5.4 + 20i along c. Depending on the polarisation, it reflects 53% across c and 59% along c, a contrast of 6 points.", "The absorption of a small sphere of it in water has no strong, clear peak between 0.5 and 5 eV, but rises to 44 μm² per μm³ by 5 eV. The sphere's plasmon needs ε₁ near −3.5 and a small ε₂.", "From 1.93 eV to 2.69 eV, ε₁ is negative for one polarisation and positive for another, and that is the widest of several such stretches. But to count as hyperbolic it has to be larger in size than ε₂ in both, and no such range is 0.05 eV wide. Within that stretch it comes nearest at 2.08 eV, where ε is 3.2 + 22i across c and −3.7 + 22i along c."]}, "run_times": {"this_property": ["r²SCAN single point with independent-particle optics (9 atoms, 432 k-points, 149 bands, k·p interpolation between the k-points): 2.3 min on 4 vCPUs (AMD EPYC)."]}}